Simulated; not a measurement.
{"formula": "Ba5Si2Sb", "space_group": "I4/mcm", "property": "orbital make-up of the electronic states", "method": {"name": "r²SCAN, with Löwdin's projections of the states", "program": "our DFT code", "known_error": "In our tests on 61 crystals, our DFT code and VASP agreed within 0.05 eV on a centre and 1 point on a share nine times in ten, but another choice of orbitals often changes a share by 10 to 60% of itself, and typically moves a centre by 0.1 eV, or by 0.3 for an early metal's d and 0.7 for a metal's p."}, "notes": ["Our DFT code projects the states on free atoms' orbitals, made orthogonal by Löwdin's method, and our own script averages over energy, so counts and shares are approximate.", "A shell's centre is the mean energy of the middle 80% of its filled states, over all its element's atoms, and its marks are the means around their 10% and 90% points. Its count includes its share of the bonds, so a formally empty shell has one too.", "Energies are from the Fermi level, and states are counted down to −17 eV. A shell may have gaps between its marks, so its centre is a mean and needn't be a level. Weight in a distant band can pull a mark far out, and the centre too.", "Densities of states are of both spins, and are converged to about 5%, except beside narrow peaks and in dips. Those at the Fermi level are averaged over about 0.1 eV, so beside a steep edge they take in its tail.", "The rest of the states lies in shells that aren't named, such as most elements' outer s, or in no orbital, as between the atoms. Most metals' empty p shells aren't projected on, so their neighbours' counts and shares take in part of that weight.", "The empty d shell of Ba is projected on for the shares, and not for the counts.", "The d shell of Ba is wide enough to take in part of the neighbours' states, so its weight at the Fermi level can be too high.", "These states are calculated without spin–orbit coupling, which would split Ba 5p and Sb 5p."], "values": {"filled_shells": {"Ba 5p": {"electrons_per_atom": 6.0, "centre_eV": -14.36, "lower_mark_eV": -14.9, "upper_mark_eV": -14.1}, "Si 3p": {"electrons_per_atom": 4.0, "centre_eV": -1.53, "lower_mark_eV": null, "upper_mark_eV": -0.6}, "Sb 5s": {"electrons_per_atom": 1.8, "centre_eV": -8.91, "lower_mark_eV": -9.0, "upper_mark_eV": -8.8}, "Sb 5p": {"electrons_per_atom": 4.9, "centre_eV": -2.15, "lower_mark_eV": -2.7, "upper_mark_eV": -1.5}}, "states_at_the_fermi_level_per_eV_per_atom": 0.022, "mean_states_per_eV_per_atom_in_ranges_from_the_fermi_level": {"−1.5 to 0 eV": 0.52, "−0.3 to 0 eV": null, "0 to 0.3 eV": null, "0 to 1.5 eV": 0.98}, "shares_at_the_fermi_level_percent": {"Ba 5d": 52, "Si 3p": 30, "Sb 5p": 3, "the rest": 14}, "states_at_the_fermi_level_per_eV_per_atom_of_its_element": {"Ba 5d": 0.019, "Si 3p": 0.027, "Sb 5s": 0.0, "Sb 5p": 0.005}}, "structure": {"cell": {"a": 8.767, "c": 16.255}, "sites": [["Ba", "4c", 0, 0, 0], ["Ba", "16l", 0.1749, 0.6749, 0.1403], ["Si", "8h", 0.3978, 0.8978, 0], ["Sb", "4a", 0, 0, 0.25]], "relaxed_in": "r²SCAN", "starting_structure": "a calculated one from the Alexandria database"}, "ground_state": {"method": "r²SCAN", "program": "our DFT code", "energy_above_hull_meV_per_atom": 0, "magnetic_order": "antiferromagnetic"}, "notes_on_the_results": {"notes": ["Part of Si 3p lies far down, among the s bands, which pull its lower mark down to −4.3 eV, so that isn't given as a value.", "No value is given for the mean density of states from −0.3 to 0 eV or from 0 to 0.3 eV, since the k-mesh may be too coarse for them.", "Within 1.5 eV of the Fermi level the density of states, per eV and atom and averaged over about 0.1 eV, is highest (1.84) at +0.90 eV. It stays above half of that from +0.43 to +1.43 eV. Within 1.5 eV of the Fermi level it is lowest (0.018) at +0.05 eV.", "The remaining notes are on the crystal's structure and ground state.", "Each spin is spread over several atoms or lies between them. The spin density's absolute value adds up to 0.89 μB per formula unit, and the moments within atomic spheres, without their signs, to 0.15. The state that counts as parallel spins has a net moment of 1.00 μB per formula unit. DFT often gives a metal weak moments that the real one lacks, so this one's may not be real."]}, "run_times": {"this_property": ["Our DFT code, r²SCAN single point with density of states, 2 runs (32 atoms, 48 k-points, 294-point k-mesh for the density of states, spin-polarised): 11 to 21 min each on 16 vCPUs (Intel Xeon).", "Of these, the runs added for the analysis of the shells (methods run: r²SCAN) used 2.9 vCPU-hours.", "Of these, the runs added for the analysis of the Fermi level (methods run: r²SCAN) used 5.5 vCPU-hours.", "A calculation may also rest on runs that weren't added for it."]}}